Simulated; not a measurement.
{"formula": "BaMnSbF", "space_group": "P4/nmm", "property": "Bader charges", "method": {"name": "r²SCAN+rVV10, with Bader's analysis of the density", "program": "our DFT code", "known_error": "In our tests on over 100 crystals, our DFT code's and VASP's mean charges of an element differed by 0.01 e in the median, and by about 0.3 e at most, in perchlorates, where our DFT code's match a calculation with all the electrons."}, "notes": ["A Bader charge is not an oxidation state: in a salt it's usually smaller, and in an alloy it also counts how the atoms share the space.", "Our own script averages the atoms' charges, and gives any maximum of the density on a bond between two like atoms of a non-metal or metalloid to those atoms.", "The values leave out spin–orbit coupling.", "The remaining notes are on the crystal's structure and ground state.", "Without a U, the gap in r²SCAN+rVV10 of a compound with moments on an open d shell can be several times too narrow.", "With spin–orbit coupling a gap in r²SCAN+rVV10 is usually too narrow, so it needn't be nearer the real one than the gap without.", "r²SCAN+rVV10 can choose the wrong magnetic order, or give one to a crystal that really has none."], "structure": {"origin_choice": 2, "cell": {"a": 4.46, "c": 9.724}, "sites": [["Ba", "2c", 0.25, 0.25, 0.3535], ["Mn", "2a", 0.75, 0.25, 0], ["Sb", "2c", 0.25, 0.25, 0.8338], ["F", "2b", 0.75, 0.25, 0.5]], "relaxed_in": "r²SCAN+rVV10", "starting_structure": "a calculated one from the Materials Project"}, "values": {"mean_charges_e": {"Ba": 1.55, "Mn": 0.67, "Sb": -1.35, "F": -0.86}, "mean_basin_volumes_Å3": {"Ba": 25.5, "Mn": 16.3, "Sb": 39.9, "F": 15.1}}, "ground_state": {"method": "r²SCAN+rVV10", "program": "our DFT code", "energy_above_hull_meV_per_atom": 0, "magnetic_order": "antiferromagnetic"}, "run_times": {"this_property": ["Our DFT code, r²SCAN+rVV10 single point with Bader charges (8 atoms, 196 k-points, spin-polarised): 26 s on 4 vCPUs (AMD EPYC)."]}}